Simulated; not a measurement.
{"material": "amorphous SiO₂/largely crystalline HfO₂ with an oxide layer of 75% Ca and 25% Zr", "family": "dipole layers between amorphous silica and largely crystalline hafnia", "design": {"dopant": "Ca", "codopant": "Zr", "share": 25}, "added_cations_1e14_per_cm2": {"Ca": 5.44, "Zr": 1.81}, "method": "Learned potentials made this structure. NEP89 quenched the two films, and PET-MAD relaxed them, and then, with every mass set to 25 u, melted the middle of the stack at 5000 K, held it at 3200 K for 4.5 ps, cooled it to 1400 K in 9 ps and then to 100 K, and relaxed it. r²SCAN at 500 eV (PAW, Γ point, dipole correction) then relaxed it for up to 12 steps, towards 0.12 eV/Å. Atoms tagged 0 stayed where the potentials put them, and those tagged 2 moved as one body. The undoped stacks' and crystalline oxides' values were calculated beforehand in the DFT code, with the same PAW files. A threshold shift is the vacuum step of a blank, which is the same stack with a layer of HfO₂, less this stack's.", "check_against_measurements": "This method missed its check: for six elements, differences between mean shifts were 0.32 V off, where 0.25 was allowed and predicting no change gives 0.44. That supports a large change's direction, and not its size. The other quantities are unchecked. No measured shift was compared for Ca. No measured shift was compared for Zr.", "limits": "There is no silicon channel, gate metal or fixed charge, and the layer was put at the interface by hand. The potentials have no explicit long-range electrostatics. PET-MAD's energies favour large dipoles more than r²SCAN's do, so it probably exaggerates differences between layers. The slab's free faces can set its gap. The melt's height is fixed by an assumed volume for each oxide, which the added thickness mostly repeats.", "note": "This is one small glass. Its step scatters from glass to glass by 0.6 to 1.2 V, depending on the layer, so only the mean of many is a prediction. A state's shares are as the DFT code divides it among the atoms, and another division would give other shares.", "zero_of_the_shifts": "The blank only adds HfO₂ to HfO₂, which should shift nothing, yet its vacuum step lies 0.26 ± 0.05 V from that of the stack with no layer, for an unknown cause. So the zero of these shifts is unsure by about that much, and those from the blank were mostly more negative than the measured ones.", "threshold_shift_of_all_cells_V": {"mean": -0.646, "standard_error": 0.07, "cells": 127, "mean_from_the_stack_with_no_layer": -0.382}, "r2SCAN": {"vacuum_step_hafnia_less_silica_eV": -0.294, "slab_gap_eV": 3.441, "highest_filled_state_shares": {"O": 0.95, "Si": 0.0, "Hf": 0.04, "Ca": 0.0, "Zr": 0.0}, "lowest_empty_state_shares": {"O": 0.4, "Si": 0.01, "Hf": 0.2, "Ca": 0.03, "Zr": 0.36}, "threshold_shift_V": -1.531, "largest_force_left_eV_per_angstrom": 0.081, "dopants": {"Ca": {"effective_coordination_number": 4.18, "oxygen_bond_angstrom": 2.308, "share_of_its_oxygens_on_Si": 0.68, "share_of_its_oxygens_on_Hf": 0.44}, "Zr": {"effective_coordination_number": 4.99, "oxygen_bond_angstrom": 2.067, "share_of_its_oxygens_on_Si": 0.5, "share_of_its_oxygens_on_Hf": 0.4}}, "Si_O_Si_bridges": 39, "oxygens_on_one_Si": 18, "O_O_bonds": 0}, "structure_from_the_learned_potentials": {"cell_angstrom": [10.5, 10.5, 29.0], "elements": "O Si O O O O O O Si Si O O O Si O O O Si O O Si O O O Si Si O Si Si Si Si O O O O O O Si Si O Si O Si O O O O O Si Si O O O Si O O O Si O O Si O Si O O Si Si O O O O O Hf O O O Hf O O O O O O O O O Hf O Hf O O O O O O O Hf O O O O O Hf O Hf O O O Hf O Hf Hf Hf O O O Hf O Hf Hf O O O Hf Hf O Hf O Hf O O Hf O O O Hf O Hf Hf Hf O Hf O O O O Ca O Ca Zr Ca O O O O Ca O Zr O Ca O Ca", "tags": "110000110001111101010001101100011000100010010101110001001001010101101000212111222211222212122122111221111212222212121111211221222122111112122111111111111111111111", "positions_angstrom": [[1.388, 6.013, 10.631], [0.78, 1.158, 9.594], [7.84, 9.416, 5.893], [8.157, 5.403, 7.682], [1.144, 0.239, 6.14], [3.814, 4.537, 5.88], [7.978, 9.431, 10.22], [6.248, 0.917, 10.123], [5.002, 1.686, 6.415], [2.759, 5.348, 6.843], [5.724, 2.92, 5.669], [1.68, 6.325, 13.178], [5.391, 8.911, 10.584], [5.2, 7.372, 11.225], [3.473, 3.491, 15.077], [1.016, 3.355, 12.88], [7.448, 3.324, 9.191], [10.311, 6.438, 10.613], [1.737, 1.59, 8.262], [2.905, 0.331, 14.037], [8.158, 5.497, 6.055], [0.932, 2.723, 5.942], [3.029, 6.828, 6.261], [9.298, 5.27, 9.919], [0.528, 8.413, 17.104], [9.995, 9.21, 8.945], [10.143, 8.028, 10.191], [10.287, 2.505, 12.245], [6.322, 9.556, 6.459], [4.019, 7.942, 6.877], [8.679, 4.283, 8.733], [5.476, 6.055, 10.185], [9.7, 6.287, 12.117], [1.177, 5.092, 6.742], [6.14, 9.698, 8.077], [0.122, 8.522, 5.897], [8.826, 3.209, 12.577], [4.744, 5.787, 8.739], [5.435, 4.437, 6.124], [9.903, 0.354, 8.995], [4.593, 3.46, 11.78], [5.652, 0.36, 5.799], [0.051, 3.935, 6.52], [3.539, 4.749, 11.884], [9.838, 3.474, 7.914], [5.017, 3.263, 10.19], [8.956, 8.503, 7.933], [1.625, 0.227, 10.583], [3.635, 9.956, 15.193], [6.075, 2.356, 9.353], [4.578, 7.365, 8.314], [5.369, 8.294, 6.045], [9.338, 4.465, 5.566], [0.092, 6.826, 13.494], [8.583, 6.984, 5.655], [2.973, 9.179, 6.786], [0.039, 2.28, 10.613], [1.333, 9.26, 6.744], [5.412, 1.902, 7.96], [10.314, 1.078, 13.106], [9.041, 8.372, 6.311], [0.066, 9.563, 15.992], [1.845, 1.586, 6.642], [10.466, 8.404, 13.371], [5.596, 4.886, 7.686], [2.534, 6.047, 11.838], [6.538, 9.82, 9.691], [3.397, 1.702, 6.232], [7.22, 8.873, 16.182], [3.217, 5.222, 8.426], [0.969, 8.95, 8.3], [6.674, 5.241, 5.425], [6.469, 7.744, 23.148], [5.892, 2.161, 15.214], [10.425, 6.005, 23.522], [9.289, 4.302, 17.71], [8.258, 9.55, 17.998], [2.207, 0.962, 18.163], [2.367, 9.502, 23.569], [5.172, 9.493, 23.518], [2.686, 4.246, 21.745], [10.466, 4.257, 21.558], [4.03, 9.4, 19.827], [4.994, 9.344, 14.497], [2.368, 5.996, 23.563], [7.942, 0.747, 21.758], [6.468, 0.744, 23.145], [7.614, 9.498, 23.575], [2.594, 2.819, 18.602], [10.472, 0.748, 21.562], [9.979, 6.015, 14.707], [10.418, 2.509, 23.512], [2.692, 0.746, 21.754], [1.045, 2.507, 19.789], [5.222, 7.738, 21.56], [7.944, 7.751, 21.764], [3.086, 6.095, 17.544], [7.913, 0.686, 14.368], [4.092, 7.793, 17.878], [5.215, 4.243, 21.552], [2.362, 2.5, 23.564], [0.996, 2.102, 15.458], [5.184, 3.973, 16.018], [9.241, 9.881, 19.772], [3.223, 9.717, 17.997], [10.474, 7.762, 21.569], [2.65, 9.063, 16.066], [7.938, 4.252, 21.752], [3.806, 5.995, 22.035], [7.609, 2.498, 23.564], [9.056, 6.001, 22.048], [1.218, 4.25, 23.142], [7.435, 2.867, 14.149], [5.221, 0.74, 21.557], [3.878, 5.904, 19.686], [5.171, 5.989, 23.514], [5.278, 7.69, 19.528], [8.977, 2.63, 19.719], [10.354, 4.258, 19.459], [8.243, 2.532, 17.794], [5.167, 2.496, 23.511], [9.533, 8.002, 17.628], [1.384, 7.014, 16.961], [1.224, 7.751, 23.152], [1.218, 0.75, 23.146], [6.403, 5.957, 19.369], [3.807, 9.497, 22.04], [7.614, 5.994, 23.573], [9.052, 2.502, 22.038], [6.922, 8.519, 18.91], [10.424, 9.509, 23.533], [3.802, 2.497, 22.034], [4.03, 2.686, 19.907], [6.458, 3.548, 17.87], [9.747, 0.961, 17.667], [6.399, 0.085, 15.62], [6.804, 4.646, 14.983], [6.464, 4.245, 23.14], [0.311, 0.573, 19.354], [9.06, 9.501, 22.052], [2.692, 7.749, 21.757], [5.31, 4.326, 19.444], [4.011, 4.137, 17.77], [9.365, 5.864, 19.951], [3.759, 2.16, 12.276], [6.168, 7.029, 12.457], [5.951, 7.232, 14.814], [4.434, 5.918, 16.026], [0.106, 4.333, 15.868], [2.405, 2.352, 13.958], [3.444, 10.4, 11.692], [1.221, 9.235, 18.41], [3.579, 7.331, 11.566], [1.515, 4.556, 18.164], [7.191, 0.753, 17.392], [9.477, 9.681, 11.995], [4.395, 0.23, 16.502], [9.996, 0.826, 15.252], [8.825, 2.657, 15.701], [7.573, 5.213, 11.841], [6.016, 3.623, 12.57], [8.214, 6.303, 18.168]]}, "structure_after_r2SCAN": {"cell_angstrom": [10.5, 10.5, 29.0], "elements": "O Si O O O O O O Si Si O O O Si O O O Si O O Si O O O Si Si O Si Si Si Si O O O O O O Si Si O Si O Si O O O O O Si Si O O O Si O O O Si O O Si O Si O O Si Si O O O O O Hf O O O Hf O O O O O O O O O Hf O Hf O O O O O O O Hf O O O O O Hf O Hf O O O Hf O Hf Hf Hf O O O Hf O Hf Hf O O O Hf Hf O Hf O Hf O O Hf O O O Hf O Hf Hf Hf O Hf O O O O Ca O Ca Zr Ca O O O O Ca O Zr O Ca O Ca", "tags": "110000110001111101010001101100011000100010010101110001001001010101101000212111222211222212122122111221111212222212121111211221222122111112122111111111111111111111", "positions_angstrom": [[1.361, 6.075, 10.55], [0.761, 1.188, 9.56], [7.84, 9.416, 5.893], [8.157, 5.403, 7.682], [1.144, 0.239, 6.14], [3.814, 4.537, 5.88], [7.953, 9.495, 10.211], [6.213, 0.97, 10.124], [5.002, 1.686, 6.415], [2.759, 5.348, 6.843], [5.724, 2.92, 5.669], [1.65, 6.398, 13.105], [5.346, 8.974, 10.519], [5.162, 7.44, 11.15], [3.404, 3.57, 14.696], [0.902, 3.6, 12.708], [7.448, 3.324, 9.191], [10.284, 6.474, 10.566], [1.737, 1.59, 8.262], [2.732, 0.419, 13.732], [8.158, 5.497, 6.055], [0.932, 2.723, 5.942], [3.029, 6.828, 6.261], [9.29, 5.294, 9.893], [0.385, 8.457, 16.759], [9.995, 9.21, 8.945], [10.102, 8.054, 10.164], [10.238, 2.687, 12.045], [6.322, 9.556, 6.459], [4.019, 7.942, 6.877], [8.679, 4.283, 8.733], [5.484, 6.094, 10.167], [9.681, 6.345, 12.066], [1.177, 5.092, 6.742], [6.14, 9.698, 8.077], [0.122, 8.522, 5.897], [8.749, 3.323, 12.287], [4.744, 5.787, 8.739], [5.435, 4.437, 6.124], [9.903, 0.354, 8.995], [4.517, 3.53, 11.605], [5.652, 0.36, 5.799], [0.051, 3.935, 6.52], [3.488, 4.82, 11.757], [9.838, 3.474, 7.914], [4.943, 3.356, 10.02], [8.956, 8.503, 7.933], [1.545, 0.261, 10.587], [3.531, 10.027, 14.815], [6.061, 2.401, 9.332], [4.578, 7.365, 8.314], [5.369, 8.294, 6.045], [9.338, 4.465, 5.566], [0.078, 6.986, 13.382], [8.583, 6.984, 5.655], [2.973, 9.179, 6.786], [0.046, 2.405, 10.448], [1.333, 9.26, 6.744], [5.412, 1.902, 7.96], [10.348, 1.289, 12.928], [9.041, 8.372, 6.311], [-0.019, 9.637, 15.664], [1.845, 1.586, 6.642], [10.541, 8.545, 13.135], [5.596, 4.886, 7.686], [2.49, 6.117, 11.757], [6.519, 9.876, 9.68], [3.397, 1.702, 6.232], [7.074, 8.941, 15.785], [3.217, 5.222, 8.426], [0.969, 8.95, 8.3], [6.674, 5.241, 5.425], [6.309, 7.832, 22.687], [5.792, 2.213, 14.837], [10.265, 6.094, 23.06], [9.164, 4.375, 17.285], [8.132, 9.62, 17.606], [2.096, 0.987, 17.773], [2.207, 9.59, 23.108], [5.012, 9.581, 23.057], [2.526, 4.334, 21.284], [10.306, 4.345, 21.097], [3.888, 9.454, 19.38], [4.878, 9.501, 14.024], [2.208, 6.084, 23.101], [7.781, 0.835, 21.296], [6.307, 0.833, 22.684], [7.453, 9.586, 23.113], [2.442, 2.872, 18.094], [10.312, 0.837, 21.1], [9.893, 6.293, 14.625], [10.258, 2.597, 23.051], [2.531, 0.835, 21.292], [0.905, 2.592, 19.299], [5.062, 7.827, 21.098], [7.784, 7.84, 21.302], [2.991, 6.161, 17.137], [7.872, 0.749, 14.005], [4.029, 7.856, 17.41], [5.055, 4.331, 21.091], [2.201, 2.589, 23.102], [0.986, 2.221, 15.295], [5.118, 4.049, 15.631], [9.115, 9.971, 19.34], [3.081, 9.742, 17.573], [10.314, 7.851, 21.108], [2.579, 9.069, 15.636], [7.778, 4.341, 21.29], [3.646, 6.084, 21.574], [7.449, 2.586, 23.102], [8.896, 6.09, 21.586], [1.058, 4.338, 22.68], [7.374, 2.893, 13.83], [5.061, 0.828, 21.096], [3.729, 5.986, 19.24], [5.011, 6.077, 23.052], [5.156, 7.761, 19.082], [8.829, 2.745, 19.304], [10.232, 4.368, 19.018], [8.127, 2.617, 17.411], [5.006, 2.585, 23.049], [9.388, 8.062, 17.242], [1.291, 7.103, 16.627], [1.064, 7.84, 22.69], [1.058, 0.838, 22.685], [6.228, 6.022, 18.8], [3.647, 9.585, 21.579], [7.454, 6.082, 23.111], [8.891, 2.59, 21.577], [6.8, 8.606, 18.511], [10.263, 9.598, 23.071], [3.642, 2.585, 21.572], [3.835, 2.783, 19.443], [6.322, 3.571, 17.458], [9.652, 1.062, 17.28], [6.302, 0.168, 15.215], [6.792, 4.7, 14.656], [6.304, 4.334, 22.679], [0.225, 0.634, 18.963], [8.9, 9.59, 21.591], [2.532, 7.837, 21.295], [5.156, 4.387, 19.006], [3.89, 4.204, 17.333], [9.201, 5.948, 19.484], [3.676, 2.225, 12.046], [6.153, 7.145, 12.364], [5.813, 7.372, 14.602], [4.356, 5.969, 15.62], [0.048, 4.457, 15.518], [2.271, 2.431, 13.675], [3.452, 10.422, 11.566], [1.086, 9.286, 18.049], [3.549, 7.386, 11.483], [1.388, 4.641, 17.695], [7.101, 0.824, 16.972], [9.468, 9.868, 11.902], [4.295, 0.28, 16.117], [9.964, 0.953, 15.048], [8.77, 2.74, 15.349], [7.522, 5.379, 11.824], [5.958, 3.675, 12.337], [8.077, 6.349, 17.664]]}, "run_times": ["melt and quench of 2 cells with the learned potential PET-MAD, 64 runs (162 atoms): 1,955 to 5,903 s each on 4 vCPUs (AMD EPYC, Intel Xeon).", "r²SCAN relaxation, 127 runs (162 atoms): 81 to 926 s each on 16 vCPUs (AMD EPYC, Intel Xeon).", "HSE06 single point, 4 runs (162 atoms): 489 to 983 s each on 16 vCPUs (AMD EPYC, Intel Xeon)."]}